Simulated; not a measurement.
{"material": "amorphous Hf₈₃Zr₁₇ oxide", "nominal_atomic_percent": {"Hf": 27.67, "O": 66.67, "Zr": 5.67}, "how_its_cells_were_made": "The learned potential PET-MAD-S 1.6 cooled 6 melts of about 101 atoms (starting temperature 4200 to 4400 K) at 93 to 97 K/ps, with its pressure corrected to DFT's, to 45% of their starting temperature, and then to 300 K in a few ps. VASP, in r²SCAN+rVV10 without spin, then relaxed each glass's atoms and volume at 0 K. Springs kept the hot anions from pairing. So fast a quench leaves more disorder than a real glass has, and the composition may really crystallise or unmix.", "cells": 6, "density": {"method": "The volume that VASP's r²SCAN+rVV10 gave after the learned potential's quench.", "known_error": "It was 4% from the measured density (root mean square) in 45 oxide glasses and dense films.", "g_per_cm3": 8.78}, "thermal_conductivity": {"method": "Calculated by the harmonic theory of Allen and Feldman, in r²SCAN+rVV10 without spin, by our plane-wave PAW DFT code. That relaxed each cell's atoms again at its volume, to 0.003 eV/Å, and found its force constants by perturbation theory, at 500 eV and Γ. They were interpolated to 4×4×4 wavevectors, with the long-ranged forces of the Born charges. A mode's diffusivity sums its couplings to the others by the heat flux, and we gave that sum's delta function a Gaussian's standard deviation of 1.1 to 1.2 meV, which is four spacings of the lower half of the modes. The modes have Bose–Einstein statistics, and the structure is frozen at every temperature. Anharmonicity, the long free paths of sound waves, any electrons' heat and a film's interfaces are left out.", "known_error": "It usually reads low, and it failed its check on films. For about 55 bulk oxide glasses at room temperature, it gave a median 0.8 of the measured value, and 0.65 to 1.1 for eight in ten. About a quarter of those were measured as diffusivities, which we multiplied by our own heat capacities. For 19 oxide and nitride films the median was 0.8 too, but that range was 0.5 to 1.6, and it predicted the changes between one laboratory's films no better than assuming none. In–Zn and In–Ga–Zn oxides read 0.45 to 0.75, and no oxide of Hf or Zr could be checked. Other temperatures are nearly unchecked, and the cold values can be much lower still, as Si₃N₄'s was at 100 K.", "numerical_tests": "In tests on three to fourteen oxide cells each, other k-points, a higher cutoff or HSE06 moved the value at 300 K by under 2%. Twice the atoms moved Al₂O₃'s by 2%, and SiO₂'s by −1 ± 8%. VASP's force constants, with our own sum, agreed within 3% in two cells.", "cautions": ["Some of these results are doubtful; see the notes after them."], "at_300_k_w_per_m_k": 0.867, "its_standard_error_over_the_cells": 0.01, "by_cell_at_300_k_w_per_m_k": {"1": 0.845, "2": 0.879, "3": 0.874, "4": 0.859, "5": 0.83, "6": 0.917}, "thermal_diffusivity_at_300_k_mm2_per_s": 0.341, "by_temperature_w_per_m_k": {"100 K": 0.42, "150 K": 0.586, "200 K": 0.711, "250 K": 0.802, "300 K": 0.867, "400 K": 0.949, "500 K": 0.994, "600 K": 1.02}, "notes_on_the_results": {"cautions": ["In cell 3, some interpolated modes away from Γ are imaginary, and are left out."]}}, "minimum_thermal_conductivity": {"method": "Cahill and Pohl's formula, for comparison, with the speeds of sound from Voigt's averages of VASP's r²SCAN+rVV10 elastic constants. For those a learned potential proposed how the ions follow a strain.", "known_error": "For about 75 oxides and nitrides, the value at 300 K was a median 1.0 times the measured one, and 0.7 to 1.6 for eight in ten. Such cells' Young's moduli average about a fifth under the measured ones, so the speeds are probably a tenth low.", "longitudinal_and_transverse_speeds_km_per_s": [4.88, 2.54], "at_300_k_w_per_m_k": 0.93, "at_high_temperature_w_per_m_k": 1.0}, "thermodynamics": {"method": "Our harmonic sums over the same r²SCAN+rVV10 modes of our DFT code, at constant volume.", "known_error": "They weren't checked against measurements. They leave out anharmonicity, expansion, the glass transition and the configurational entropy.", "heat_capacity_j_per_g_k": {"100 K": 0.121, "150 K": 0.181, "200 K": 0.228, "250 K": 0.264, "300 K": 0.29, "400 K": 0.323, "500 K": 0.341, "600 K": 0.353}, "vibrational_entropy_at_300_k_j_per_k_and_mole_of_atoms": 20.2, "zero_point_energy_mev_per_atom": 67.6}, "vibrations": {"method": "Our sums over the same harmonic r²SCAN+rVV10 modes and Allen–Feldman diffusivities of our DFT code, with the cells pooled. A participation ratio is 1 where all atoms share a mode's energy equally.", "known_error": "They weren't checked against measurements. In four cells of various glasses, VASP's wavenumbers agreed within about 5 cm⁻¹ (root mean square). So small a cell describes the lowest band poorly, and overstates a localised mode's participation ratio.", "columns": ["per cent of the modes", "their mean diffusivity in mm²/s", "per cent of the conductivity at 300 K", "their mean participation ratio at Γ", "per cent of the infrared intensity at Γ, by the Born charges of every cell"], "by_wavenumber_per_cm": {"0 to 50": [1.9, 0.789, 5.8, 0.17, 0.2], "50 to 100": [7.7, 0.476, 14.1, 0.24, 0.8], "100 to 150": [10.1, 0.396, 15.0, 0.26, 1.3], "150 to 200": [8.8, 0.341, 11.0, 0.32, 3.0], "200 to 250": [8.0, 0.27, 7.6, 0.36, 7.6], "250 to 300": [7.6, 0.288, 7.3, 0.36, 13.7], "300 to 350": [6.9, 0.315, 6.9, 0.35, 14.9], "350 to 400": [7.0, 0.323, 6.7, 0.35, 12.9], "400 to 450": [6.9, 0.327, 6.3, 0.34, 11.9], "450 to 500": [6.9, 0.302, 5.4, 0.33, 10.6], "500 to 550": [6.6, 0.284, 4.4, 0.32, 8.3], "550 to 600": [5.9, 0.277, 3.5, 0.3, 5.5], "600 to 650": [4.1, 0.275, 2.2, 0.27, 3.2], "650 to 700": [3.3, 0.295, 1.7, 0.29, 1.9], "700 to 750": [3.5, 0.255, 1.4, 0.25, 1.7], "750 to 800": [2.9, 0.173, 0.7, 0.16, 1.3], "800 to 850": [1.4, 0.071, 0.1, 0.07, 0.8], "850 to 900": [0.3, 0.077, 0.0, 0.05, 0.4]}}, "dielectric_response": {"method": "Perturbation theory in r²SCAN+rVV10 by our DFT code, on a shifted 2×2×2 mesh, with the ions' part from the harmonic modes at Γ. One soft mode can dominate that part in a cell, so these are medians over every cell.", "known_error": "These weren't themselves checked against measurements. In 356 oxide cells both constants were a median 2% above those of a method in VASP, whose static constant erred by about 25% against measured oxides. That one was 1.6 to 1.8 times too high for five of nine films with much La or Zr, and only 0.4 to 0.6 of the four highest measured constants, those of Nb₂O₅, SrTa₂O₆, LaLuO₃ and a bismuth borate.", "electronic_dielectric_constant": 4.4, "static_dielectric_constant": 21.6, "mean_born_charges_e": {"Hf": 5.04, "O": -2.52, "Zr": 5.1}}, "run_times": ["r²SCAN+rVV10 relaxation, perturbation theory with a field and Allen–Feldman sums in our DFT code, 6 runs (99 to 102 atoms): 737 to 983 s each on 16 vCPUs (AMD EPYC)."]}